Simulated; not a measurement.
{"formula": "ZrZnGa6", "space_group": "Cmmm", "property": "orbital make-up of the electronic states", "method": {"name": "r²SCAN, with Löwdin's projections of the states", "program": "our DFT code", "known_error": "In our tests on 61 crystals, our DFT code and VASP agreed within 0.05 eV on a centre and 1 point on a share nine times in ten, but another choice of orbitals often changes a share by 10 to 60% of itself, and typically moves a centre by 0.1 eV, or by 0.3 for an early metal's d and 0.7 for a metal's p."}, "notes": ["Our DFT code projects the states on free atoms' orbitals, made orthogonal by Löwdin's method, and our own script averages over energy, so counts and shares are approximate.", "A shell's centre is the mean energy of the middle 80% of its filled states, over all its element's atoms, and its marks are the means around their 10% and 90% points. Its count includes its share of the bonds, so a formally empty shell has one too.", "In our tests against measurement (in arXiv:1505.05245 and arXiv:2007.11150), r²SCAN put the d states of Zn and Cd 1.6 to 3.2 eV too high.", "Energies are from the Fermi level, and states are counted down to −17 eV. A shell may have gaps between its marks, so its centre is a mean and needn't be a level. Weight in a distant band can pull a mark far out, and the centre too.", "Densities of states are of both spins, and are converged to about 5%, except beside narrow peaks and in dips. Those at the Fermi level are averaged over about 0.1 eV, so beside a steep edge they take in its tail.", "The rest of the states lies in shells that aren't named, such as most elements' outer s, or in no orbital, as between the atoms. Most metals' empty p shells aren't projected on, so their neighbours' counts and shares take in part of that weight."], "caution": "The crystal's structure or ground state is in some doubt; see the notes after the results.", "values": {"filled_shells": {"Zr 4d": {"electrons_per_atom": 3.3, "centre_eV": -2.3, "lower_mark_eV": -6.4, "upper_mark_eV": -0.4}, "Zn 3d": {"electrons_per_atom": 9.9, "centre_eV": -7.7, "lower_mark_eV": -8.0, "upper_mark_eV": -7.3}, "Ga 4s": {"electrons_per_atom": 1.2, "centre_eV": -5.99, "lower_mark_eV": -10.0, "upper_mark_eV": -1.6}, "Ga 4p": {"electrons_per_atom": 2.0, "centre_eV": -3.98, "lower_mark_eV": -8.9, "upper_mark_eV": -0.8}}, "states_at_the_fermi_level_per_eV_per_atom": 0.32, "mean_states_per_eV_per_atom_in_ranges_from_the_fermi_level": {"−1.5 to 0 eV": 0.41, "−0.3 to 0 eV": 0.36, "0 to 0.3 eV": 0.32, "0 to 1.5 eV": 0.39}, "shares_at_the_fermi_level_percent": {"Ga 4p": 46, "Zr 4d": 30, "Ga 4s": 17, "the rest": 7}, "states_at_the_fermi_level_per_eV_per_atom_of_its_element": {"Zr 4d": 0.77, "Zn 3d": 0.009, "Ga 4s": 0.071, "Ga 4p": 0.19}}, "structure": {"cell": {"a": 6.06, "b": 9.351, "c": 4.897}, "sites": [["Zr", "2a", 0, 0, 0], ["Zn", "2b", 0.5, 0, 0], ["Ga", "4e", 0.25, 0.25, 0], ["Ga", "4h", 0.2952, 0, 0.5], ["Ga", "4j", 0, 0.2052, 0.5]], "relaxed_in": "r²SCAN", "starting_structure": "a calculated one from the Alexandria database"}, "ground_state": {"method": "r²SCAN", "program": "our DFT code", "energy_above_hull_meV_per_atom": 137, "magnetic_order": "antiferromagnetic", "kind_of_order_is_decided_in_this_method": false}, "notes_on_the_results": {"notes": ["Within 1.5 eV of the Fermi level the density of states, per eV and atom and averaged over about 0.1 eV, is highest (0.53) at −1.30 eV. Within 1.5 eV of the Fermi level it is lowest (0.31) at +0.10 eV.", "The remaining notes are on the crystal's structure and ground state.", "The magnetic order is undecided, since the lowest states are too close to rank with confidence. DFT often gives a metal weak moments that the real one lacks, so this one's may not be real."]}, "run_times": {"this_property": ["Our DFT code, r²SCAN single point with density of states (16 atoms, 168 k-points, 1,078-point k-mesh for the density of states, spin-polarised): 3.0 min on 16 vCPUs (Intel Xeon)."]}}